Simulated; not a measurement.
{"formula": "Ir2Cu3Zn3", "space_group": "Pmmm", "property": "orbital make-up of the electronic states", "method": {"name": "r²SCAN, with Löwdin's projections of the states", "program": "our DFT code", "known_error": "In our tests on 61 crystals, our DFT code and VASP agreed within 0.05 eV on a centre and 1 point on a share nine times in ten, but another choice of orbitals often changes a share by 10 to 60% of itself, and typically moves a centre by 0.1 eV, or by 0.3 for an early metal's d and 0.7 for a metal's p."}, "notes": ["Our DFT code projects the states on free atoms' orbitals, made orthogonal by Löwdin's method, and our own script averages over energy, so counts and shares are approximate.", "A shell's centre is the mean energy of the middle 80% of its filled states, over all its element's atoms, and its marks are the means around their 10% and 90% points. Its count includes its share of the bonds, so a formally empty shell has one too.", "In our tests against measurement (in arXiv:1505.05245 and arXiv:2007.11150), r²SCAN put the d states of Zn and Cd 1.6 to 3.2 eV too high.", "Energies are from the Fermi level, and states are counted down to −12 eV, or −17 for Zn 3d. A shell may have gaps between its marks, so its centre is a mean and needn't be a level. Weight in a distant band can pull a mark far out, and the centre too.", "Densities of states are of both spins, and are converged to about 5%, except beside narrow peaks and in dips. Those at the Fermi level are averaged over about 0.1 eV, so beside a steep edge they take in its tail.", "These states are calculated without spin–orbit coupling, which would split Ir 5d."], "caution": "Some of these results are doubtful; see the notes after them.", "structure": {"cell": {"a": 4.054, "b": 4.095, "c": 6.2}, "sites": [["Ir", "2q", 0, 0, 0.2495], ["Cu", "1e", 0, 0.5, 0], ["Cu", "2t", 0.5, 0.5, 0.2434], ["Zn", "1b", 0.5, 0, 0], ["Zn", "1d", 0.5, 0, 0.5], ["Zn", "1g", 0, 0.5, 0.5]], "relaxed_in": "r²SCAN", "starting_structure": "a calculated one from the Alexandria database"}, "values": {"filled_shells": {"Ir 5d": {"electrons_per_atom": 8.5, "centre_eV": -2.86, "lower_mark_eV": -5.9, "upper_mark_eV": -1.1}, "Cu 3d": {"electrons_per_atom": 9.8, "centre_eV": -3.1, "lower_mark_eV": -4.5, "upper_mark_eV": -1.8}, "Zn 3d": {"electrons_per_atom": 10.0, "centre_eV": -7.52, "lower_mark_eV": -7.9, "upper_mark_eV": -6.5}}, "states_at_the_fermi_level_per_eV_per_atom": 0.25, "mean_states_per_eV_per_atom_in_ranges_from_the_fermi_level": {"−1.5 to 0 eV": 0.55, "−0.3 to 0 eV": 0.25, "0 to 0.3 eV": 0.28, "0 to 1.5 eV": 0.32}, "shares_at_the_fermi_level_percent": {"Ir 5d": 42, "Cu 3d": 13, "Zn 3d": 2, "the rest": 43}, "states_at_the_fermi_level_per_eV_per_atom_of_its_element": {"Ir 5d": 0.42, "Cu 3d": 0.09, "Zn 3d": 0.011}}, "ground_state": {"method": "r²SCAN", "program": "our DFT code", "energy_above_hull_meV_per_atom": 11, "magnetic_order": "none"}, "notes_on_the_results": {"notes": ["Within 1.5 eV of the Fermi level the density of states, per eV and atom and averaged over about 0.1 eV, is highest (1.36) at −1.45 eV. Within 1.5 eV of the Fermi level it is lowest (0.25) at −0.15 eV.", "The rest of the states lies in shells that aren't named, such as most elements' outer s, or in no orbital, as between the atoms. At the Fermi level it is so large that the named shells are a poor description. Most metals' empty p shells aren't projected on, so their neighbours' counts and shares take in part of that weight."]}, "run_times": {"this_property": ["Our DFT code, r²SCAN single point with density of states (8 atoms, 486 k-points, 2,816-point k-mesh for the density of states): 25 s on 16 vCPUs (AMD EPYC)."]}}